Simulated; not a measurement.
{"formula": "Ru2Si", "space_group": "Pnma", "property": "surface energy and work function", "of": {"face": "(0 0 1)", "termination": "Ru, with Si at 0.24 Å beneath it as cut"}, "method": {"name": "r²SCAN on a slab", "program": "dft", "known_error": "In our r²SCAN tests, work functions were 0.2 eV too low on average and up to 0.7 (37 faces of 16 crystals), and five elements' mean surface energies within 21% of measurement; compounds' are untested."}, "notes": ["The surface stress is rough: in our test on one face of a metal, it went from 0.8 to 1.9 N/m with the mesh and the thickness.", "The cut breaks 28.5 Ru–Ru (2.73 to 2.83 Å) and 28.5 Ru–Si (2.44 to 2.49 Å) bonds per nm², for the two new faces together.", "The slab is bare and stoichiometric. A learned potential (PET-OMat) chose its cut and starting positions, from which r²SCAN relaxed it. A reconstruction may have been missed, and no other thickness was tried."], "structure": {"cell": {"a": 5.263, "b": 4.004, "c": 7.394}, "sites": [["Ru", "4c", 0.0142, 0.25, 0.2124], ["Ru", "4c", 0.1671, 0.25, 0.5651], ["Si", "4c", 0.2003, 0.25, 0.9021]], "relaxed_in": "r²SCAN", "starting_structure": "a calculated one from the Materials Project", "slab": {"atoms": 24, "thickness_A": 14.8, "surface_cell": {"a": 4.0, "b": 5.26, "gamma": 90.0}}}, "values": {"surface_energy_J_per_m2": 2.47, "work_function_eV": 4.62, "tensile_surface_stress_averaged_over_directions_N_per_m": 2.3, "outer_atoms_move_out_from_slab_middle_A": {"Ru": -0.26}}, "ground_state": {"method": "r²SCAN", "program": "dft", "energy_above_hull_meV_per_atom": 39, "magnetic_order": "none"}, "run_times": {"this_property": ["The learned potential PET-OMat, first guess at the structure, which DFT may not use (12 atoms): 8 s on 4 vCPUs (Intel Xeon).", "The learned potential PET-OMat, screening and relaxations of candidate slabs, 3 runs (at most 112 atoms): from 37 s (1 face) to 2.1 min (14 faces) on 16 vCPUs, summing to 3.6 min.", "r²SCAN relaxation in a fixed cell, 4 runs (cell with vacuum): from 2.0 min (24 atoms, 63 k-points, 5 steps) to 9.7 min (60 atoms, 20 k-points, 10 steps) on 16 vCPUs, summing to 17 min.", "r²SCAN single point, 6 runs: from 26 s (24 atoms, 112 k-points, cell with vacuum) to 3.9 min (60 atoms, 48 k-points, cell with vacuum) on 16 vCPUs, summing to 6.5 min.", "r²SCAN single point (12 atoms, 1,386 k-points): 40 s on 4 vCPUs (AMD EPYC).", "Together these used 7.3 vCPU-hours.", "These runs were for 4 cuts of its faces together."]}}